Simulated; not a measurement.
{"formula": "MgNb2Co2", "space_group": "P4/mbm", "property": "magnetic ground state among collinear orders", "method": {"name": "r²SCAN", "program": "dft", "known_error": "On metals of V to Ni other than oxides and halides in our tests, it told rightly whether a magnet has a net moment or is an antiferromagnet in 82 of 96, made strong magnets' net moments 14% too large on average, and gave moments to 13 of 22 that have no magnetic order. Its competing phases and elements may have used any of our builds. Put on one zero, their energies agreed within 0.13 meV per atom in nine of ten, but about one magnetic run in fifty ended in another state."}, "notes": ["The moments are spins alone, and a site's is that within a sphere whose radius is about 0.4 of its atom's shortest bond.", "r²SCAN puts the magnetic metals Cr, Fe and Co too low in energy beside many of their compounds, so one that has been made can seem unstable, most of all where that element is among its competing phases.", "Plain r²SCAN's moments in the antiferromagnetic metals that we tested were about right where the measured ones are large, but 1 to 2 μB too high where those are about 2 μB or less. Plain r²SCAN also gives moments, small or large, to many metals that have no magnetic order."], "caution": "Some of these results are doubtful; see the notes after them.", "values": {"magnetic_order": "antiferromagnetic", "kind_of_order_is_decided_in_this_method": true, "net_moment_μB_per_formula_unit": 0.0, "site_moments_μB": {"Nb": [0.04, -0.04], "Co": [1.03, -1.03]}, "list_of_orders": [{"order": "the ground state's order (spins opposed in none of the Co–Co pairs at 2.57 Å, 2/3 at 3.94 Å and none at 5.58 Å)", "energy_meV_per_magnetic_atom": -46}, {"order": "spins opposed in all of the Co–Co pairs at 2.57 Å, 2/3 at 3.94 Å and all at 5.58 Å", "energy_meV_per_magnetic_atom": -36}, {"order": "spins opposed in all of the Co–Co pairs at 2.57 Å, 2/3 at 3.94 Å and none at 5.58 Å", "energy_meV_per_magnetic_atom": -34}, {"order": "spins opposed in half of the Co–Co pairs at 2.57 Å, half at 3.94 Å and half at 5.58 Å (0.5 to 1.1 μB on Co)", "energy_meV_per_magnetic_atom": -27}, {"order": "parallel spins (0.4 μB on Co)", "energy_meV_per_magnetic_atom": 0}]}, "structure": {"cell": {"a": 7.107, "c": 3.007}, "sites": [["Mg", "2a", 0, 0, 0], ["Nb", "4h", 0.1657, 0.6657, 0.5], ["Co", "4g", 0.3708, 0.8708, 0]], "relaxed_in": "r²SCAN", "starting_structure": "a calculated one from the Alexandria database"}, "ground_state": {"method": "r²SCAN", "program": "dft", "energy_above_hull_meV_per_atom": 94}, "notes_on_the_results": {"notes": ["By their coarse meshes of k-points, the list's energies can be several meV off.", "Spins are parallel out to 3.01 Å, and opposed in all of the Co–Co pairs at 3.95 Å and in none at 3.97 Å. The spins form (100) layers 1.8 Å apart, two up and two down.", "This is the lowest state found from 13 collinear starts. The list's distances and energies, per Co, are from rougher runs with fewer k-points, on the structure relaxed from parallel spins. With the two compared states relaxed and with the full k-points, this state lies 49 meV per Co below parallel spins. The list leaves out further states, from −17.7 up."]}}